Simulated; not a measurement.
{"film": "RhAl", "face": "RhAl(110)", "precursor": "Rh(acac)(CO)2", "co_reactants": ["AlH(CH3)2"], "abbreviations": {"Hacac": "acetylacetone (enol), C5H8O2", "acac": "acetylacetonate, C5H7O2"}, "about": "A calculated cycle of thermal atomic layer deposition (ALD), in growth on one face of the film itself, so it says nothing of nucleation on another material. Its values are calculated, and use a measurement only where they say so. The precursor and the process may never have been tried, and volatility wasn't calculated. * marks an adsorbed species, (g) a gas and (s) a solid. Formulas show which atoms are joined, and no multiple bonds.", "caveat": "In rev-vdW-DF2's tests of this slab with Cl, CO and an adatom, a finer k-mesh than the energies' moved an energy of adsorption by up to 0.04 eV (2.3%), a wider cell (where the site was the same) by 0.009 eV (0.5%), and more held layers by 0.06 eV (3.7%), where the percentages are of those energies' mean size.", "series": ["Thermal ALD on RhAl(110) with AlH(CH3)2, in which the metal's precursor changes", "Thermal ALD on RhAl(110) from Rh(acac)(CO)2, in which the co-reactant changes", "Thermal ALD from Rh(acac)(CO)2 and AlH(CH3)2, in which the film or its face changes"], "conditions": "Rh(acac)(CO)2 at 10 Pa for 2 s, then AlH(CH3)2 at 100 Pa for 10 s, each followed by 5 s in vacuum. Single AlH(CH3)2 units are in equilibrium with larger molecules, which are taken to land as such units with no barrier.", "method": {"slab": "The slab was cut from the crystal at rev-vdW-DF2's lattice (a = 2.990 Å), and is 6.4 Å thick, with its lowest 50% of atoms held and Al and Rh outermost. In rev-vdW-DF2 it had the lowest surface energy of 8 endings of 5 low-index faces that aren't polar, each in its smallest cell, at chemical potentials midway between those of the film's equilibria with its two neighbouring solids.", "dft": "Plane-wave PAW DFT in our DFT code. Each adsorbed fragment and each step was calculated alone on a slab about 11 to 14 Å wide. Learned potentials proposed poses and paths, and rev-vdW-DF2 gave the structures and the adsorbates' harmonic vibrations. r²SCAN+rVV10, optB88-vdW and RPBE are single points on those. optB88-vdW is close kin to rev-vdW-DF2, so their agreement shows little. RPBE has no dispersion, and can leave a molecule unbound on those structures, which acts as a false barrier to its landing, so its kinetics means little for bulky precursors.", "network": "The steps were listed by rule: the loss of each ligand, the scissions of small fragments, chosen transfers of H and of ligands, and the ways to volatile products. A step outside that list may be faster. A metal complex or silane that any of our cycles doses is taken only in the pose in which it lands, even where a step makes it on the face. Some have a form that is lower by 0.2 to about 2 eV, so such a step can be far too slow. A larger ligand breaks down only by the one or two routes that a rough search with the learned potential PET-MAD found easiest, and takes H in one order. That choice matters: for one Ru precursor, adding other cycles' carbon fragments cut the growth 7 to 600 times, and the precursor's own deposition thousands of times. The co-reactant by itself runs on all this cycle's steps, which depend on the precursor's ligands, so its own deposit, and whether growth counts as self-limited, can differ greatly between cycles on one face.", "rates": "Harmonic transition-state theory, on the adsorbates' own modes less a saddle's lowest, with those under 50 cm⁻¹ raised to that, and ideal gases with their full entropy. There's no tunnelling, and equivalent paths count once. Diffusion and a molecule's landing in its adsorbed state are assumed to have no barrier. An atom joins or leaves a solid, with no barrier, as a bare adatom. On a flat face a lone one usually lies well above the solid, so the last ligand may leave more easily at a real step or island. A metal atom can also do so with one of the face's O, as at a kink, and in a further run with one halogen. Either can give etching, which may or may not be real. Where DFT's layers of a compound film's own elements, or of Al or Zn, gather into islands, atoms also pass straight between those and the solids, which can speed etching as well as growth, though a step's values are a lone adatom's. Other atoms first have to leave theirs.", "simulation": "Our own mean-field rate equations, with 15 sites a nm² and nothing fitted to measurements, ran from the clean face for up to 100 cycles. Residues can go on building up for thousands, so even a growth that isn't marked as still changing may later fall, or stop. By-products never return, one with a metal, Si or B but no C or H leaves no faster than its vapour pressure in that functional allows (where it isn't also a reactant, and the calculated solids and 100 Pa of O2 can make it up; RPBE's is often many powers of ten above the others', and can give false etching), and the face keeps its structure. In a cycle, residues stay on top and block the face, and a solid that their chemical potentials favour is only noted. The precursor was also run by itself, on the steps that all its cycles on this face share, and once more with its metal's carbides, nitrides, oxides and phosphides free to grow and one atomic layer of the film within reach. Any carbon of its own can also become graphite, with no barrier, in a third such run, and in no other. In those three its own O, and its N except on a nitride, are crowded as its other fragments are. No other solid has a surface of its own, so the model can miss the growth of an oxide that ends a real window. The cycles ended sooner only where they repeated exactly, or were very slow to integrate. Any others are marked as still changing if their deposit varied by over 5% plus 0.005 atoms a nm² in the last 30, unless they swing. A swing's mean can depend on the time steps. The metal and each calculated compound of the film's two elements can grow, with no barrier to nucleation or to mixing, though a bare metal atom reaches a compound only through its pure solid, and one atomic layer of the earlier film can react in each cycle, or in the whole of a reactant's run by itself. Many windows rest on that depth. Bare foreign adatoms that are under 1e-20 a site name no solid, unless the face also holds islands of them, or bare carbon chains.", "crowding": "A fragment's binding weakens as in DFT's layers of it, or of one with the same two or more atoms other than H, and steeply beyond the densest, which a small cell can make too sharp for a large ligand. Any other, and NH3, is raised by the layer's spreading pressure times its van der Waals footprint, and if it's volatile by at most its binding. Any attraction in DFT's layers is left out, unless single atoms gather into islands. A gas with a calculated vapour pressure counts as volatile above 1e-4 Pa, a sharp switch that can itself start or stop the growth. Only this cycle's own layers lend their curves, so another cycle on this face may crowd the same fragment differently. A molecule that may lie on top of the layer takes almost no room, so one that evaporates slowly can pile up past a layer. A metal complex's saddle is raised as its reactants are, and any other by the mean of its two sides. There are no hydrogen bonds between unlike species, so NH3 and H2O are hindered too much. In 5678 of our rev-vdW-DF2 calculations of a fragment or a saddle in a layer of another, made after this rule was chosen, the mean rise was 0.52 eV, and 0.80 eV by this rule, whose mean error was 0.50 eV (77% of the rises' mean size). 40% of those layers were of O, CO, Cl or F, and 75% on pure metals. A full layer can jam, since a step's products need their whole size in it, which can give a false lack of growth. Growth can be very sensitive to those sizes: making one residue 7% smaller cut one cycle's a hundredfold, and giving fragments that differ only in H their own sizes, in place of one, moved some onsets by over 200 K, in several functionals alike. The model also assumes that H crowds only H, that bare metal atoms crowd only each other, that a co-reactant's own O, N, halogen, Si, B, Al or Zn species crowd only each other (but for O beside a halide or oxide precursor), and that all the rest crowd each other. In DFT's layers those groups do crowd each other. The assumption stands in for a real layer's defects and for reactions on top of it, so the groups' amounts can add up to more than a real face holds. One further run has a single group. Where a layer was calculated in two cells, and its lone fragment binds more strongly in the wider one than in the narrower, that gain is left out, as is any smaller repulsion."}, "checks_against_measurements": ["This model missed our pass mark against published processes (70% of each outcome right, and temperatures within 50 K, better than guessing their median and 75% in order). So did an earlier version, whose cases guided its changes. It ran at its own doses, on flat faces, and is fitted to no case, but wasn't built blind to any. Growth counted, self-limited or not, at any temperature that the paper tried, unless one foreign solid stayed favoured. The figures are rev-vdW-DF2's. Its new cases are too few for a pass. Of 6 processes that grew the metal, it grew it in 3, but all of those are just old cases with one more dose. In 6 that grew an oxide or a nitride, it grew no metal, but nothing else either. For 7 precursors, its temperatures of decomposition were a mean 219 K from the published ones (42% of the absolute temperature; +162 K with its sign), or 120 K (23%; +40 K) if their carbon can become graphite, against 85 K for guessing their median. Many of the published ones are only upper bounds, and one is disputed. On the old cases, which are no test of the changes, it grew the metal in 19 of the 24 that did (RPBE in 4, and rev-vdW-DF2 in 2 if every adsorbate crowds every other), and wrongly in 3 of the 11 that didn't. It was off by 78 K (16%; +58 K) in 18 lowest reported temperatures of growth, against 47 K for guessing, and by 267 K (50%; +255 K) in 8 of decomposition, or 126 K (24%; +37 K) with graphite, against 86 K. Temperatures outside 50 to 650 °C count as those ends, and without graphite 9 of the 15 precursors didn't decompose below 650 °C. Most of the processes that grew the metal burn the ligands of Ru, Rh or Ir, and none confirms the model's growth from a chloride, or of a silicide or an aluminide.", "Against the tabulated enthalpies of 26 whole reactions of 12 precursors (halides, carbonyls and RuO₄), for each molecule of precursor, the mean absolute error was 1.57 eV (47% of the mean size) in rev-vdW-DF2, 1.59 (47%) in r²SCAN+rVV10, 1.94 (57%) in optB88-vdW and 1.76 (52%) in RPBE. Every one was too far uphill in every method, so the methods' spread doesn't show this error. VASP repeated three of them in all but RPBE, and was a further 0.05 to 0.36 eV uphill (2% to 13% of the error). In rev-vdW-DF2, 93 differences between them of over 0.3 eV (5.1 on average) were 15% off, and 95% had the right sign. So rev-vdW-DF2 missed our pass mark (0.5 eV and 15%). For 3 that burn two precursors' ligands, the mean absolute error was 5.53 eV (8.9% of the mean size) in rev-vdW-DF2, 4.46 (7.1%) in r²SCAN+rVV10, 5.67 (9.1%) in optB88-vdW and 4.88 (7.8%) in RPBE. So rev-vdW-DF2 missed our pass mark (the same).", "Against 15 barriers of small molecules on Ru, Rh, Ir and NiAl, derived from measurements (three are those of functionals that match molecular beams, one of them RPBE), the mean absolute error was 0.41 eV (46% of the mean size) in rev-vdW-DF2, 0.50 (55%) in r²SCAN+rVV10, 0.35 (39%) in optB88-vdW and 0.16 (18%) in RPBE. On average rev-vdW-DF2 put the 7 from the gas 0.56 eV (77%) too low, the 5 splittings on the surface 0.29 eV (31%) too low and the 3 recombinations 0.28 eV (22%) too high. In rev-vdW-DF2, 29 differences between them of over 0.2 eV (0.87 on average) were 58% off, and 86% had the right sign. So rev-vdW-DF2 missed our pass mark (0.2 eV and 25%, with differences under 50% off and 85% right in sign). RPBE met it. Trends between faces are barely tested. No measured case had a halogen, a precursor or a large ligand, or was on Mo or a silicide.", "Against 9 binding energies of H, O and small molecules on Ru, Rh and Ir, derived from measurements, the mean absolute error was 0.33 eV (29% of the mean size) in rev-vdW-DF2, 0.49 (43%) in r²SCAN+rVV10, 0.33 (29%) in optB88-vdW and 0.29 (25%) in RPBE. In rev-vdW-DF2, all of them were too strong. RPBE's error is mostly that of NH₃ and two alkanes, which it binds too weakly or not at all. In rev-vdW-DF2, 7 differences between them of over 0.2 eV (0.61 on average) were 25% off, and 100% had the right sign. So rev-vdW-DF2 missed our pass mark (0.2 eV and 25%, with differences under 50% off and 85% right in sign). Trends between faces are barely tested. No measured case had a halogen, a precursor or a large ligand, or was on Mo or a compound."], "this_network": {"fragments": 82, "steps": {"with a saddle": 116, "with an estimated top": 3}, "layers": 14}, "how_steps_are_given": "Each functional's list is the reaction energy and the barrier (electronic, in eV), and log10 of the rate constant per second at 200, 300 and 400 °C. All are for the bare face, and count from reactants that lie apart, so crowding changes them. A rate is the constant times each reactant's coverage, and a landing's is for one site at its dose's pressure. The bonds and the prefactor are rev-vdW-DF2's, and the prefactor goes with the electronic barrier at 300 °C. The lists of fastest steps rank only scissions, chosen transfers and desorption, and not additions or most other reverse steps, which may be faster.", "cycle": {"simulation": "rev-vdW-DF2's at 250 °C", "outcome": "growth, off the film's composition, with solid C favoured; the co-reactant by itself, from the clean face, goes on depositing its own metal", "its last cycle's balance for each Rh atom, to two figures, without traces but with side reactions, which an endless supply of gas can make huge": "Rh(acac)(CO)2(g) + 6 AlH(CH3)2(g) → 0.021 Rh4Al13(s) + 0.01 Rh2Al5(s) + 0.45 Rh2Al9(s) + 1.7 Al(s) + CH3CCC(CH3)O(g) + 0.59 HCHO(g) + 5.4 C2H2(g) + 2.4 CO(g) + 15 H2(g) + 0.18 CH4(g)", "route": "One closed route along that cycle's net flows, for one unit of Rh2Al9. Others run beside it, so its net reaction needn't be the balance.", "net": {"reaction": "2 Rh(acac)(CO)2(g) + 9 AlH(CH3)2(g) → Rh2Al9(s) + 2 CH3CCC(CH3)O(g) + 8 C2H2(g) + 6 CO(g) + 49/2 H2(g)", "electronic energy, and free energy at 200, 300 and 400 °C with each gas at 1 bar, in eV": {"rev-vdW-DF2": [26.38, 6.1, 2.7, -0.72], "r²SCAN+rVV10": [29.16, 8.88, 5.48, 2.06], "optB88-vdW": [26.95, 6.67, 3.27, -0.15], "RPBE": [25.82, 5.54, 2.14, -1.28]}, "agreement": "The functionals agree on the sign at 300 °C, where they differ by up to 3.34 eV, or 98% of its mean size.", "by_other_methods": {"about": "Enthalpy at 298 K, partly from measurement. The gases and the solid's free atoms are in each method, in Gaussians, with rev-vdW-DF2's vibrations. The atoms condense by their elements' measured enthalpies of sublimation (CRC Handbook, 2000), and a compound forms from its elements in rev-vdW-DF2. It has no spin–orbit coupling, whose lowering of a heavy atom would put deposition further downhill. No rate or simulation uses it. Against the tabulated enthalpies of 12 reductions of gaseous halides and oxides by H₂, the mean absolute error was 0.46 eV (20% of the mean size) in ωB97M-V, 0.55 (23%) in ωB97M(2) and 0.35 (15%) in CCSD(T). So ωB97M-V missed our pass mark (0.5 eV and 15%). On the 26 reactions by which the slabs' methods were checked, the mean absolute error was 0.72 eV (21% of the mean size) in ωB97M-V, 0.85 (25%) in ωB97M(2) and 0.32 (9.4%) in CCSD(T). On the 3 that burn ligands, the mean absolute error was 1.68 eV (2.7% of the mean size) in ωB97M-V, 1.68 (2.7%) in ωB97M(2) and 0.32 (2.1%) in CCSD(T) (on the 1 that gave a value). No scored case had Rh or Ir.", "enthalpy_at_25_°C_eV": {"CCSD(T)": 20.31, "ωB97M-V": 22.04, "ωB97M(2)": 22.29}}}, "doses": [{"dose": "Rh(acac)(CO)2", "sum": "2 Rh(acac)(CO)2(g) + 9 Al* → Rh2Al9(s) + 2 CH3CCC(CH3)O(g) + 4 CO(g) + H2(g) + 2 O*", "steps": [{"step": "Rh(acac)(CO)2(g) → Rh(acac)(CO)2*", "times": "2", "rev-vdW-DF2": [-2.77, 0.0, 3.7, 3.7, 3.6], "r²SCAN+rVV10": [-3.21, 0.0, 3.7, 3.7, 3.6], "optB88-vdW": [-2.69, 0.0, 3.7, 3.7, 3.6], "RPBE": [-0.36, 0.0, 0.3, -0.3, -0.7]}, {"step": "Rh(acac)(CO)2* → Rh(CH3C(O)CC(CH3)O)(CO)2* + H*", "times": "2", "note": "In DFT further bonds parted beyond its top.", "rev-vdW-DF2": [-0.35, 0.33, 11.8, 12.2, 12.5], "r²SCAN+rVV10": [0.48, 10.2, 10.9, 11.4], "optB88-vdW": [-0.42, 0.29, 12.3, 12.6, 12.9], "RPBE": [-0.67, 0.02, 13.0, 13.1, 13.1], "bonds_at_the_saddle": "C–H 1.54 Å", "log10_prefactor": 15.1}, {"step": "Rh(CH3C(O)CC(CH3)O)(CO)2* → Rh(CO)2* + CH3C(O)CC(CH3)O*", "times": "2", "rev-vdW-DF2": [-0.54, 0.06, 11.6, 11.7, 11.8], "r²SCAN+rVV10": [-0.61, 0.06, 11.6, 11.7, 11.8], "optB88-vdW": [-0.47, 0.04, 11.8, 11.9, 11.9], "RPBE": [-0.51, 0.06, 11.6, 11.7, 11.8], "bonds_at_the_saddle": "Rh–C 2.31 Å", "log10_prefactor": 12.2}, {"step": "CH3C(O)CC(CH3)O* → CH3CCC(CH3)O* + O*", "times": "2", "rev-vdW-DF2": [-0.23, 0.72, 5.1, 6.3, 7.2], "r²SCAN+rVV10": [-0.25, 0.76, 4.7, 6.1, 7.0], "optB88-vdW": [-0.29, 0.68, 5.6, 6.8, 7.6], "RPBE": [-0.08, 1.01, 2.0, 3.8, 5.1], "bonds_at_the_saddle": "C–O 1.73 Å", "log10_prefactor": 12.7}, {"step": "CH3CCC(CH3)O* → CH3CCC(CH3)O(g)", "times": "2", "rev-vdW-DF2": [2.81, 2.81, -9.7, -4.6, -1.1], "r²SCAN+rVV10": [3.04, 3.04, -12.2, -6.7, -2.8], "optB88-vdW": [2.76, 2.76, -9.3, -4.2, -0.7], "RPBE": [1.44, 1.44, 4.8, 7.4, 9.1], "log10_prefactor": 20.1}, {"step": "Rh(CO)2* → Rh(CO)* + CO*", "times": "2", "rev-vdW-DF2": [0.37, 0.65, 6.3, 7.5, 8.4], "r²SCAN+rVV10": [0.34, 0.61, 6.8, 8.0, 8.8], "optB88-vdW": [0.32, 0.63, 6.5, 7.7, 8.5], "RPBE": [0.16, 0.62, 6.7, 7.8, 8.6], "bonds_at_the_saddle": "Rh–C 2.63 Å", "log10_prefactor": 13.3}, {"step": "Rh(CO)* → Rh* + CO*", "times": "2", "rev-vdW-DF2": [0.17, 0.42, 8.1, 8.8, 9.4], "r²SCAN+rVV10": [0.16, 0.38, 8.6, 9.2, 9.7], "optB88-vdW": [0.18, 0.46, 7.7, 8.5, 9.1], "RPBE": [0.15, 0.56, 6.6, 7.6, 8.4], "bonds_at_the_saddle": "Rh–C 2.50 Å", "log10_prefactor": 12.6}, {"step": "CO* → CO(g)", "times": "4", "rev-vdW-DF2": [1.88, 1.88, -3.6, -0.3, 2.0], "r²SCAN+rVV10": [2.06, 2.06, -5.5, -1.9, 0.7], "optB88-vdW": [1.81, 1.81, -2.9, 0.3, 2.5], "RPBE": [1.52, 1.52, 0.2, 2.9, 4.7], "log10_prefactor": 16.3}, {"step": "2 H* → H2*", "rev-vdW-DF2": [0.47, 0.48, 7.8, 8.9, 9.7], "r²SCAN+rVV10": [0.49, 0.49, 7.6, 8.8, 9.6], "optB88-vdW": [0.45, 0.48, 8.0, 9.1, 9.9], "RPBE": [0.43, 0.45, 8.3, 9.3, 10.0], "bonds_at_the_saddle": "H–H 1.18 Å", "log10_prefactor": 13.2}, {"step": "H2* → H2(g)", "rev-vdW-DF2": [0.52, 0.52, 9.4, 10.3, 10.9], "r²SCAN+rVV10": [0.71, 0.71, 7.3, 8.5, 9.4], "optB88-vdW": [0.41, 0.41, 10.5, 11.2, 11.6], "RPBE": [0.3, 0.3, 11.7, 12.1, 12.5], "log10_prefactor": 14.8}, {"step": "Rh* → Rh(s)", "times": "2", "reaction_energy_eV": {"rev-vdW-DF2": -1.04, "r²SCAN+rVV10": -1.07, "optB88-vdW": -0.93, "RPBE": -0.76}}, {"step": "2/9 Rh(s) + Al* → 1/9 Rh2Al9(s)", "times": "9", "reaction_energy_eV": {"rev-vdW-DF2": -0.01, "r²SCAN+rVV10": -0.07, "optB88-vdW": 0.0}}]}, {"dose": "AlH(CH3)2", "sum": "9 AlH(CH3)2(g) + 2 O* → 9 Al* + 8 C2H2(g) + 2 CO(g) + 47/2 H2(g)", "steps": [{"step": "AlH(CH3)2(g) → AlH(CH3)2*", "times": "9", "rev-vdW-DF2": [-2.43, 0.0, 3.7, 4.8, 4.9], "r²SCAN+rVV10": [-2.72, 0.0, 2.7, 4.1, 4.8], "optB88-vdW": [-2.36, 0.0, 3.6, 4.7, 4.9], "RPBE": [-1.69, 0.0, 4.6, 5.0, 4.9]}, {"step": "AlH(CH3)2* → AlH(CH3)* + CH3*", "times": "9", "note": "Its top isn't a converged saddle, but is held where a learned potential's was.", "rev-vdW-DF2": [-0.19, 9.4, 9.8, 10.1], "r²SCAN+rVV10": [-0.35, 0.14, 10.4, 10.7, 10.9], "optB88-vdW": [-0.06, 0.29, 8.9, 9.4, 9.8], "RPBE": [-0.05, 0.38, 7.9, 8.6, 9.1], "log10_prefactor": 11.9}, {"step": "AlH(CH3)* → Al(CH3)* + H*", "times": "9", "rev-vdW-DF2": [-0.08, 0.03, 13.0, 13.1, 13.1], "r²SCAN+rVV10": [-0.06, 0.04, 13.0, 13.1, 13.1], "optB88-vdW": [-0.07, 0.04, 13.0, 13.1, 13.1], "RPBE": [-0.06, 0.03, 13.0, 13.1, 13.1], "bonds_at_the_saddle": "Al–H 2.54 Å", "log10_prefactor": 13.3}, {"step": "Al(CH3)* → Al* + CH3*", "times": "9", "rev-vdW-DF2": [0.88, 1.46, -3.0, -0.4, 1.5], "r²SCAN+rVV10": [0.9, 1.58, -4.3, -1.4, 0.6], "optB88-vdW": [0.97, 1.47, -3.1, -0.4, 1.4], "RPBE": [1.29, 1.79, -6.5, -3.2, -0.9], "bonds_at_the_saddle": "Al–C 2.71 Å", "log10_prefactor": 12.5}, {"step": "CH3* → CH2* + H*", "times": "18", "rev-vdW-DF2": [0.26, 0.64, 7.1, 8.1, 8.9], "r²SCAN+rVV10": [0.29, 0.7, 6.5, 7.6, 8.4], "optB88-vdW": [0.32, 0.71, 6.4, 7.5, 8.4], "RPBE": [0.34, 0.7, 6.5, 7.7, 8.5], "bonds_at_the_saddle": "C–H 1.73 Å", "log10_prefactor": 13.8}, {"step": "CH2* → CH* + H*", "times": "18", "rev-vdW-DF2": [-0.01, 0.64, 7.3, 8.3, 9.0], "r²SCAN+rVV10": [-0.1, 0.7, 6.7, 7.8, 8.6], "optB88-vdW": [-0.03, 0.65, 7.2, 8.2, 9.0], "RPBE": [0.1, 0.74, 6.2, 7.5, 8.3], "bonds_at_the_saddle": "C–H 1.68 Å", "log10_prefactor": 13.9}, {"step": "2 CH* → C2H2*", "times": "8", "rev-vdW-DF2": [-1.41, 0.62, 6.2, 7.4, 8.2], "r²SCAN+rVV10": [-1.43, 0.71, 5.2, 6.5, 7.5], "optB88-vdW": [-1.29, 0.72, 5.1, 6.4, 7.4], "RPBE": [-1.54, 0.56, 6.8, 7.9, 8.6], "bonds_at_the_saddle": "C–C 2.29 Å", "log10_prefactor": 12.8}, {"step": "C2H2* → C2H2(g)", "times": "8", "rev-vdW-DF2": [2.38, 2.38, -7.7, -3.4, -0.4], "r²SCAN+rVV10": [2.67, 2.67, -10.8, -6.0, -2.6], "optB88-vdW": [2.25, 2.25, -6.3, -2.3, 0.6], "RPBE": [1.7, 1.7, -0.5, 2.5, 4.7], "log10_prefactor": 17.5}, {"step": "CH* + O* → HCO*", "times": "2", "rev-vdW-DF2": [0.17, 1.24, -0.3, 2.0, 3.6], "r²SCAN+rVV10": [0.28, 1.42, -2.3, 0.4, 2.2], "optB88-vdW": [0.29, 1.37, -1.7, 0.8, 2.6], "RPBE": [-0.11, 1.2, 0.1, 2.4, 3.9], "bonds_at_the_saddle": "C–O 1.81 Å", "log10_prefactor": 12.9}, {"step": "HCO* → CO* + H*", "times": "2", "rev-vdW-DF2": [-1.0, 0.66, 7.3, 8.3, 9.0], "r²SCAN+rVV10": [-1.11, 0.68, 7.1, 8.1, 8.9], "optB88-vdW": [-0.91, 0.76, 6.2, 7.4, 8.3], "RPBE": [-1.11, 0.7, 6.8, 7.9, 8.7], "bonds_at_the_saddle": "C–H 1.33 Å", "log10_prefactor": 14.1}, {"step": "CO* → CO(g)", "times": "2", "values": "as above"}, {"step": "2 H* → H2*", "times": "47/2", "values": "as above"}, {"step": "H2* → H2(g)", "times": "47/2", "values": "as above"}]}]}, "competing_reactions": {"fastest_steps_of_each_reactant_and_ligand": {"Rh(acac)(CO)2*": [{"step": "Rh(acac)(CO)2* → Rh(CH3C(O)CC(CH3)O)(CO)2* + H*", "values": "as above"}, {"step": "Rh(acac)(CO)2* → Rh(CO)2* + acac*", "rev-vdW-DF2": [-0.73, 0.41, 9.6, 10.4, 11.0], "r²SCAN+rVV10": [-0.65, 0.47, 9.0, 9.9, 10.6], "optB88-vdW": [-0.74, 11.4, 11.9, 12.3], "RPBE": [-0.79, 0.15, 12.3, 12.7, 12.9], "bonds_at_the_saddle": "Rh–C 3.02 Å", "log10_prefactor": 14.0}, {"step": "Rh(acac)(CO)2* → Rh(acac)(CO)* + CO*", "rev-vdW-DF2": [-0.64, 0.51, 8.6, 9.6, 10.3], "r²SCAN+rVV10": [-0.69, 0.55, 8.2, 9.2, 10.0], "optB88-vdW": [-0.7, 0.46, 9.2, 10.1, 10.7], "RPBE": [-1.01, 0.13, 12.6, 12.9, 13.1], "bonds_at_the_saddle": "Rh–C 3.13 Å", "log10_prefactor": 14.1}, {"step": "Rh(acac)(CO)2* → Rh(acac)(CO)2(g)", "rev-vdW-DF2": [2.77, 2.77, -9.3, -4.2, -0.6], "r²SCAN+rVV10": [3.21, 3.21, -14.0, -8.0, -3.9], "optB88-vdW": [2.69, 2.69, -8.5, -3.5, 0.0], "RPBE": [0.36, 0.36, 13.0, 13.1, 13.1], "log10_prefactor": 20.2}], "AlH(CH3)2*": [{"step": "AlH(CH3)2* → Al(CH3)2* + H*", "rev-vdW-DF2": [0.02, 0.05, 12.3, 12.4, 12.4], "r²SCAN+rVV10": [-0.07, 0.05, 13.0, 13.1, 13.1], "optB88-vdW": [0.12, 0.12, 11.2, 11.4, 11.6], "RPBE": [0.13, 0.13, 11.1, 11.4, 11.6], "bonds_at_the_saddle": "Al–H 2.67 Å", "log10_prefactor": 12.8}, {"step": "AlH(CH3)2* → AlH(CH3)* + CH3*", "values": "as above"}, {"step": "AlH(CH3)2* → AlH(CH3)2(g)", "rev-vdW-DF2": [2.43, 2.43, -8.3, -4.0, -1.0], "r²SCAN+rVV10": [2.72, 2.72, -11.4, -6.5, -3.1], "optB88-vdW": [2.36, 2.36, -7.6, -3.4, -0.5], "RPBE": [1.69, 1.69, -0.5, 2.5, 4.6], "log10_prefactor": 17.4}], "acac*": [{"step": "acac* → CH3C(O)CC(CH3)O* + H*", "rev-vdW-DF2": [-0.16, 0.47, 10.0, 10.7, 11.2], "r²SCAN+rVV10": [-0.21, 0.5, 9.7, 10.4, 11.0], "optB88-vdW": [-0.14, 0.45, 10.2, 10.9, 11.4], "RPBE": [-0.39, 0.05, 13.0, 13.1, 13.1], "bonds_at_the_saddle": "C–H 1.57 Å", "log10_prefactor": 14.9}, {"step": "acac* → CH3CCHC(CH3)O* + O*", "rev-vdW-DF2": [-0.1, 0.39, 9.0, 9.7, 10.1], "r²SCAN+rVV10": [-0.17, 0.42, 8.7, 9.4, 9.9], "optB88-vdW": [-0.17, 0.31, 9.9, 10.4, 10.7], "RPBE": [-0.15, 0.47, 8.2, 9.0, 9.5], "bonds_at_the_saddle": "C–O 1.95 Å", "log10_prefactor": 13.1}, {"step": "acac* → CH3C(CH)O* + CH3CO*", "rev-vdW-DF2": [0.08, 0.65, 6.8, 8.0, 8.8], "r²SCAN+rVV10": [-0.03, 0.63, 7.0, 8.2, 9.0], "optB88-vdW": [0.06, 0.62, 7.2, 8.3, 9.0], "RPBE": [-0.17, 0.47, 8.7, 9.5, 10.1], "bonds_at_the_saddle": "C–C 2.08 Å", "log10_prefactor": 13.7}], "CO*": [{"step": "CO* → CO(g)", "values": "as above"}, {"step": "CO* → C* + O*", "rev-vdW-DF2": [1.41, 2.69, -16.0, -11.1, -7.7], "r²SCAN+rVV10": [1.41, 2.88, -17.9, -12.7, -9.0], "optB88-vdW": [1.26, 2.67, -15.8, -10.9, -7.5], "RPBE": [1.98, 3.08, -20.1, -14.5, -10.6], "bonds_at_the_saddle": "C–O 1.78 Å", "log10_prefactor": 12.6}], "CH3*": [{"step": "CH3* → CH2* + H*", "values": "as above"}, {"step": "CH3* → CH3(g)", "rev-vdW-DF2": [1.93, 1.93, -3.2, 0.2, 2.5], "r²SCAN+rVV10": [1.9, 1.9, -2.9, 0.4, 2.7], "optB88-vdW": [1.83, 1.83, -2.2, 1.0, 3.3], "RPBE": [1.36, 1.36, 2.9, 5.2, 6.8], "log10_prefactor": 17.1}]}, "the_precursor_alone": {"about": "One dose and purge of the precursor on the clean face at 400 °C, in rev-vdW-DF2's simulation.", "gases_given_off_less_taken_up_per_nm2": {"CO(g)": 15, "Rh(acac)(CO)2(g)": -7.7, "CH3CCC(CH3)O(g)": 7.0, "H2(g)": 5.4, "CH3CCH(g)": 0.042, "C2H2(g)": 0.01, "CH3CHO(g)": 0.0051}, "left_on_each_nm2": {"O*": 8.3, "CCCHCC*": 0.63, "Rh*": 0.52}, "one_of_its_routes": "Rh(acac)(CO)2(g) → Rh(s) + CH3CCC(CH3)O(g) + 2 CO(g) + 1/2 H2(g) + O*", "steps": [{"step": "Rh(acac)(CO)2(g) → Rh(acac)(CO)2*", "values": "as above"}, {"step": "Rh(acac)(CO)2* → Rh(CH3C(O)CC(CH3)O)(CO)2* + H*", "values": "as above"}, {"step": "Rh(CH3C(O)CC(CH3)O)(CO)2* → Rh(CO)2* + CH3C(O)CC(CH3)O*", "values": "as above"}, {"step": "CH3C(O)CC(CH3)O* → CH3CCC(CH3)O* + O*", "values": "as above"}, {"step": "CH3CCC(CH3)O* → CH3CCC(CH3)O(g)", "values": "as above"}, {"step": "Rh(CO)2* → Rh(CO)* + CO*", "values": "as above"}, {"step": "Rh(CO)* → Rh* + CO*", "values": "as above"}, {"step": "CO* → CO(g)", "times": "2", "values": "as above"}, {"step": "2 H* → H2*", "times": "1/2", "values": "as above"}, {"step": "H2* → H2(g)", "times": "1/2", "values": "as above"}, {"step": "Rh* → Rh(s)", "values": "as above"}]}, "by_thermodynamics": {"about": "Each reactant's most favourable overall reaction by itself or with the film, whatever its rate, among the calculated solids and this network's gases, by rev-vdW-DF2's free energy at 300 °C.", "Rh(acac)(CO)2": {"reaction": "8/3 RhAl(s) + Rh(acac)(CO)2(g) → 4/3 Al2O3(s) + 11/3 Rh(s) + 21/4 C(s) + 7/4 CH4(g)", "electronic energy, and free energy at 200, 300 and 400 °C with each gas at 1 bar, in eV": {"rev-vdW-DF2": [-10.55, -10.14, -10.03, -9.92], "r²SCAN+rVV10": [-11.25, -10.84, -10.74, -10.62], "optB88-vdW": [-11.25, -10.84, -10.73, -10.62], "RPBE": [-6.99, -6.58, -6.47, -6.36]}, "agreement": "The functionals agree on the sign at 300 °C, where they differ by up to 4.27 eV, or 45% of its mean size."}, "AlH(CH3)2": {"reaction": "4/9 RhAl(s) + AlH(CH3)2(g) → 2/9 Rh2Al5(s) + 1/12 Al4C3(s) + 7/4 CH4(g)", "electronic energy, and free energy at 200, 300 and 400 °C with each gas at 1 bar, in eV": {"rev-vdW-DF2": [-1.83, -1.83, -1.86, -1.87], "r²SCAN+rVV10": [-1.99, -1.99, -2.01, -2.03], "optB88-vdW": [-1.73, -1.73, -1.75, -1.77], "RPBE": [-1.73, -1.73, -1.75, -1.77]}, "agreement": "The functionals agree on the sign at 300 °C, where they differ by up to 0.26 eV, or 14% of its mean size."}}, "decomposition_in_the_gas": {"method": "Single points in Gaussian bases in our DFT code, on PBE0-D3(BJ) structures, for the single steps that a search with the learned potential OrbMol-v2 found likeliest. Saddles have transition-state theory's rates, and bonds that break without one a ceiling, from rejoining at every collision. The rates are for 10 Pa of the vapour in 100 Pa of N2, and are forward ones alone, so less is lost where the products rejoin. Surfaces, chains and routes of several steps aren't counted, and can be far faster. Against 5 measured rates of silanes' and aluminium alkyls' eliminations at high pressure, the rates were off by a mean factor of 18.1 in ωB97M-V, 19.8 in PBE0-D3(BJ) and 86.0 in r²SCAN-D4. As free-energy barriers, in ωB97M-V, 8 differences between them of over 0.2 eV (0.68 on average) were 29% off, and 100% had the right sign. So ωB97M-V missed our pass mark (tenfold, with differences under 50% off and 85% right in sign). No transition metal's rate was checked, nor the slowing at low pressure. These rates aren't in the simulation.", "Rh(acac)(CO)2": {"no_result": "It isn't given here."}, "AlH(CH3)2": {"fastest_at_400_°C": "AlH(CH3)2 → AlH(CH3) + CH3", "log10 of a ceiling on the calculated channels' forward rate per second at 200, 300 and 400 °C": {"ωB97M-V": [-20.9, -14.0, -9.5], "PBE0-D3(BJ)": [-19.9, -12.5, -7.8], "r²SCAN-D4": [-18.8, -11.5, -6.9], "ωB97M(2)": [-21.1, -13.9, -9.3], "CCSD(T)": [-20.2, -13.2, -8.7]}, "notes_on_the_results": {"doubts": ["The splitting of Al2H2(CH3)4 or Al3H3(CH3)6 isn't counted as decomposition. In ωB97M-V, under 0.1% of the formula units in 10 Pa are single AlH(CH3)2 at 100 °C, and 99.9% at 400 °C. The total lacks their reactions with each other, and the oligomers' own channels."]}}}}, "simulated_growth": {"about": "Simulated every 25 °C. Growth is the metal's atoms a nm² in the last cycle, and counts from 0.15. It's unlimited, as in chemical vapour deposition, if it's over 30 or if a dose of the precursor by itself still deposits over a quarter as much after 200 to 1,900 s of it, on the shared steps, which lack any traps or routes that this cycle's add. That deposit may then still be changing, by tenfold or more. What one reactant deposits otherwise is named at about that share, and etching is a net loss of the metal. Such rates assume an endless supply of gas. Self-limited growth needn't be saturated, since the cycle may clear the residues that stop a reactant by itself. A window is where growth is self-limited, the metal's share of the deposit is within 9 at.% of the film's, the precursor doesn't go on depositing with its residues, and no foreign solid is named. One is named only if it's favoured at the end of every dose (in unlimited growth, of the precursor's), among the elements and the incomplete set of compounds, nearly all binary, that were calculated. The face also has to hold over one atom a nm² of each of its foreign elements, even if only in whole ligands, so a solid may be favoured within a window too. Of several, the one that gains most for each of its atoms is named, though another may be more stable. All four functionals put every checked deposition from a halide, a carbonyl or RuO4 too far uphill, by about half of its enthalpy's mean size, so a lack of growth, or etching, may be false even where they agree.", "doubt": "The precursor's carbon has no sink in the model's main runs, so any that stays shuts the face, and limits the growth by assumption. A lack of deposition by the precursor alone, or a window's upper end, is therefore no sign that it's stable. In the other limit, if its carbon can also become graphite with no barrier, which may be too easy, the precursor alone still stops up to 650 °C in rev-vdW-DF2. Other residues, or fragments that don't reach bare C, can still shut the face, so that is no sign of stability either. Near or below the simulated amounts of O*, DFT's layers rebuild the face or react, so their saturation is unsure, and a real face may go on reacting.", "rev-vdW-DF2": {"outcomes": {"50 °C": "no growth of RhAl, with solid Al2O3 favoured", "75 to 200 °C": "no growth of RhAl, with solid C favoured", "225 °C": "no growth of RhAl, with solid C favoured; the co-reactant by itself, from the clean face, goes on depositing its own metal", "250 to 275 °C": "growth, off the film's composition, with solid C favoured; the co-reactant by itself, from the clean face, goes on depositing its own metal", "300 to 375 °C": "the cycles deposit an excess of the co-reactant's metal, with solid C favoured; the co-reactant by itself, from the clean face, goes on depositing its own metal", "400 to 425 °C": "the cycles deposit an excess of the co-reactant's metal, with solid C favoured", "450 to 650 °C": "no growth of RhAl, with solid C favoured"}, "°C": [100, 150, 200, 250, 300, 350, 400], "Rh in a cycle": [0, 0, 0.049, 0.35, 0, 0, 0], "Al in a cycle": [0, 0, 0.054, 2.1, 17, 130, 30], "Rh from the precursor alone, with no sink for its carbon": [0.017, 0, 0, 0, 0, 0, 0], "Rh from the precursor alone, if its residues can form solids, and its carbon graphite, with no barrier": [0.017, 0, 0, 0, 0, 0, 0], "atoms from AlH(CH3)2 alone, in one dose after a long exposure of the clean face": [0, 0, 0.083, 1.3, 16, 130, 0.13], "still_changing_in_the_last_cycle": "75, 200, 275 and 375 to 650 °C", "earlier_cycles_that_did_grow_where_the_last_doesn't,_if_ten_or_more": {"100 °C": 14, "225 °C": 21}, "C left in broken ligands by its first dose": [5.4, 0.041, 0.087, 0.13, 0.28, 0.78, 3.2], "at_225_°C_where_the_cycles_give_no_growth": {"left_on_each_nm2": {"Al*": 14, "O*": 9.7, "Al(CH3)*": 7.8}, "most_limiting_step": "Al(CH3)* → Al* + CH3*, in the dose and purge of AlH(CH3)2. Its barrier on the bare face is 1.46 eV. Made ten times faster both ways, it raises the growth a few cycles later from 0.11 to 0.43, the most of 25 tried that pile up no residue. Over the last 20 of 200 more cycles the mean growth is 0.34 with that haste, and 0.11 without."}}, "r²SCAN+rVV10": {"outcomes": {"50 to 100 °C": "no growth of RhAl, with solid Al2O3 favoured", "125 to 225 °C": "no growth of RhAl, with solid C favoured", "250 °C": "no growth of RhAl, with solid C favoured; the co-reactant by itself, from the clean face, goes on depositing its own metal", "275 °C": "no growth of RhAl, with solid Al2O3 favoured; the co-reactant by itself, from the clean face, goes on depositing its own metal", "300 to 450 °C": "the cycles deposit an excess of the co-reactant's metal, with solid C favoured; the co-reactant by itself, from the clean face, goes on depositing its own metal", "475 to 650 °C": "no growth of RhAl, with solid C favoured"}, "°C": [100, 150, 200, 250, 300, 350, 400], "Rh in a cycle": [0, 0, 0, 0.045, 0.033, 0, 0], "Al in a cycle": [0, 0, 0.0091, 3.1, 38, 320], "Rh from the precursor alone, with no sink for its carbon": [0.0072, 0, 0, 0, 0, 0, 0], "Rh from the precursor alone, if its residues can form solids, and its carbon graphite, with no barrier": [0.0072, 0, 0, 0, 0, 0, 0], "atoms from AlH(CH3)2 alone, in one dose after a long exposure of the clean face": [0, 0, 0, 0.19, 3.1, 37, 320], "still_changing_in_the_last_cycle": "325 and 475 to 650 °C", "earlier_cycles_that_did_grow_where_the_last_doesn't,_if_ten_or_more": {"100 °C": 26}, "C left in broken ligands by its first dose": [7.5, 1.1, 0.06, 0.11, 0.3, 0.86, 2.3], "at_275_°C_where_the_cycles_give_no_growth": {"left_on_each_nm2": {"Al*": 16, "Al(CH3)*": 7.9, "O*": 7.0, "CCCHCC*": 1.1}}}, "optB88-vdW": {"outcomes": {"50 to 225 °C": "no growth of RhAl, with solid C favoured", "250 °C": "the cycles deposit an excess of the co-reactant's metal, with solid Al2O3 favoured; the co-reactant by itself, from the clean face, goes on depositing its own metal", "275 to 425 °C": "the cycles deposit an excess of the co-reactant's metal, with solid C favoured; the co-reactant by itself, from the clean face, goes on depositing its own metal", "450 to 475 °C": "the cycles deposit an excess of the co-reactant's metal, with solid C favoured", "500 to 650 °C": "no growth of RhAl, with solid C favoured"}, "°C": [100, 150, 200, 250, 300, 350, 400], "Rh in a cycle": [0, 0, 0.035, 0.06, 0, 0, 0], "Al in a cycle": [0, 0, 0.041, 1.8, 5.4, 39, 31], "Rh from the precursor alone, with no sink for its carbon": [0, 0, 0, 0, 0, 0, 0], "Rh from the precursor alone, if its residues can form solids, and its carbon graphite, with no barrier": [0, 0, 0, 0, 0, 0, 0], "atoms from AlH(CH3)2 alone, in one dose after a long exposure of the clean face": [0, 0, 0.037, 0.4, 4.6, 16, 3.4], "still_changing_in_the_last_cycle": "200 to 225, 275 to 300 and 375 to 650 °C", "earlier_cycles_that_did_grow_where_the_last_doesn't,_if_ten_or_more": {"75 °C": 27}, "C left in broken ligands by its first dose": [7.1, 0.37, 0.37, 0.39, 0.71, 2.0, 5.4], "at_225_°C_where_the_cycles_give_no_growth": {"left_on_each_nm2": {"Al*": 14, "O*": 9.3, "Al(CH3)*": 7.9, "CCCHCC*": 0.22}, "most_limiting_step": "None was confirmed. Making CH2* + O* → HCHO* ten times faster both ways raises the growth a few cycles later from 0.054 to 0.082, the most of 26 tried that pile up no residue, but that gain fades. Over the last 20 of 200 more cycles the mean growth is 0.069 with that haste, and 0.053 without. No other step was followed so long."}}, "RPBE": {"outcomes": {"50 to 275 °C": "no growth of RhAl, with solid C favoured", "300 °C": "no growth of RhAl, with solid Al2O3 favoured", "325 °C": "no growth of RhAl, with solid Al2O3 favoured; the co-reactant by itself, from the clean face, goes on depositing its own metal", "350 °C": "the cycles deposit an excess of the co-reactant's metal, with solid Al2O3 favoured; the co-reactant by itself, from the clean face, goes on depositing its own metal", "375 to 450 °C": "the cycles deposit an excess of the co-reactant's metal, with solid C favoured; the co-reactant by itself, from the clean face, goes on depositing its own metal", "475 to 500 °C": "the cycles deposit an excess of the co-reactant's metal, with solid C favoured", "525 to 650 °C": "no growth of RhAl, with solid C favoured"}, "°C": [100, 150, 200, 250, 300, 350, 400], "Rh in a cycle": [0.011, 0.0078, 0.0077, 0.008, 0.0089, 0.012, 0], "Al in a cycle": [0, 0, 0, 0, 0.024, 1.0, 7.3], "Rh from the precursor alone, with no sink for its carbon": [0.022, 0.008, 0.0077, 0.008, 0.0085, 0.0093, 0.01], "Rh from the precursor alone, if its residues can form solids, and its carbon graphite, with no barrier": [0.022, 0.008, 0.0077, 0.008, 0.0085, 0.0093, 0.01], "atoms from AlH(CH3)2 alone, in one dose after a long exposure of the clean face": [0, 0, 0, 0, 0.071, 0.81, 7.1], "still_changing_in_the_last_cycle": "100, 325 and 450 to 650 °C", "C left in broken ligands by its first dose": [2.8, 0, 0, 0, 0, 0, 0], "at_325_°C_where_the_cycles_give_no_growth": {"left_on_each_nm2": {"Al*": 16, "Al(CH3)*": 6.6, "O*": 3.7, "CCCHCC*": 0.39}, "most_limiting_step": "The face is still slowly filling with C, of which the doses remove less than they bring."}}, "rev-vdW-DF2, if every adsorbate crowds every other": {"50 °C": "no growth of RhAl", "75 to 250 °C": "no growth of RhAl, with solid Al2O3 favoured", "275 °C": "no growth of RhAl; the co-reactant by itself, from the clean face, goes on depositing its own metal", "300 to 450 °C": "the cycles deposit an excess of the co-reactant's metal, with solid C favoured; the co-reactant by itself, from the clean face, goes on depositing its own metal", "475 °C": "the cycles deposit an excess of the co-reactant's metal, off the film's composition, with solid C favoured; the co-reactant by itself, from the clean face, goes on depositing its own metal", "500 to 650 °C": "the cycles deposit an excess of the co-reactant's metal, off the film's composition; the co-reactant by itself, from the clean face, goes on depositing its own metal"}}, "one_simulated_cycle": {"about": "Cycle 100 of rev-vdW-DF2's simulation at 250 °C, on each nm². Only the largest amounts are given.", "doses": [{"dose": "Rh(acac)(CO)2", "gases_given_off_less_taken_up": {"CO(g)": 0.71, "Rh(acac)(CO)2(g)": -0.35, "CH3CCC(CH3)O(g)": 0.35, "H2(g)": 0.18}, "left_after_its_purge": {"Al*": 16, "O*": 9.4, "Al(CH3)*": 7.8, "CCCHCC*": 0.21}, "change_in_solids": {"Al(s)": -1.5, "Rh2Al9(s)": 0.16}}, {"dose": "AlH(CH3)2", "gases_given_off_less_taken_up": {"H2(g)": 5.2, "AlH(CH3)2(g)": -2.1, "C2H2(g)": 1.9, "HCHO(g)": 0.21, "CO(g)": 0.15, "CH4(g)": 0.063, "CH3CCH(g)": 0.0056}, "left_after_its_purge": {"Al*": 16, "O*": 9.1, "Al(CH3)*": 7.8, "CCCHCC*": 0.21}, "change_in_solids": {"Al(s)": 2.1}}], "atoms_still_piling_up_in_each_cycle": {"C": 0.0093}}, "simulated_window_up_to_400_°C": {"rev-vdW-DF2": "none", "r²SCAN+rVV10": "none", "optB88-vdW": "none", "RPBE": "none", "agreement": "No functional has one.", "rev-vdW-DF2, if every adsorbate crowds every other": "none"}}